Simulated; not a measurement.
{"formula": "Ni3Zn2", "space_group": "R-3m", "property": "relaxed structure and formation energy", "method": {"name": "r²SCAN", "program": "dft", "known_error": "On alloys and other crystals with few anions or none in our tests, it missed measured formation enthalpies by 0.05 eV per atom and volumes by 1.5% on average. Its competing phases and elements may have used any of our builds. Put on one zero, their energies agreed within 0.13 meV per atom in nine of ten, but about one magnetic run in fifty ended in another state."}, "notes": ["A learned potential took the relaxation's first steps, and DFT finished it. No distortion of lower symmetry was looked for, except any that an order of spins or orbitals brings, so the crystal may be unstable against one.", "The hull is built from a list of measured and predicted phases of these elements, in the same method. Most of those were relaxed by a learned potential and then loosely by DFT, which in a few left the potential's cell as it was.", "In our tests the cohesive energies of 22 transition metals missed by 0.4 eV per atom on average, and a compound carries its elements' errors in proportion.", "The states at the Fermi level are averaged over about 0.1 eV.", "A label such as Ni1 counts that element's sites, in the structure's order.", "The formation energy is relative to ferromagnetic fcc Ni and hcp Zn.", "Our list of phases has no other structure of this formula, so none was compared."], "values": {"formation_energy_eV_per_atom": -0.116, "energy_above_hull_meV_per_atom": 87, "cohesive_energy_eV_per_atom": 3.5, "band_gap_eV": 0.0, "states_at_fermi_level_per_eV_per_atom": 0.65, "unenhanced_sommerfeld_coefficient_mJ_per_K2_per_mol_of_atoms": 1.52, "density_g_per_cm3": 8.97, "volume_Å3_per_atom": 11.36, "magnetic_order": "none", "dimensions_of_bonding": 3, "is_polar": false, "nearest_neighbours_Å": {"Ni–Zn": 2.44}, "neighbours": {"Ni1": "6 Zn at 2.45 Å and 8 Ni (2 at 2.48 and 6 at 2.83 Å)", "Ni2": "7 Zn (3 at 2.44, 1 at 2.46 and 3 at 2.84 Å) and 7 Ni (3 at 2.45, 1 at 2.48 and 3 at 2.83 Å)", "Zn": "10 Ni (7 at 2.44 to 2.46 and 3 at 2.84 Å) and 4 Zn (1 at 2.46 and 3 at 2.84 Å)"}, "lowest_mixture_of_other_formulas": [{"formula": "NiZn", "space_group": "P4/mmm", "share_of_atoms": 0.8, "formation_energy_eV_per_atom": -0.254, "structure_is_from": "the Materials Project"}, {"formula": "Ni", "share_of_atoms": 0.2}], "energy_above_that_mixture_meV_per_atom": 87}, "structure": {"cell": {"a": 3.992, "c": 12.348}, "sites": [["Ni", "3a", 0, 0, 0], ["Ni", "6c", 0, 0, 0.2008], ["Zn", "6c", 0, 0, 0.4004]], "relaxed_in": "r²SCAN", "before_relaxation": {"source": "a calculated one from the Alexandria database", "space_group": "R-3m", "cell": {"a": 4.05, "c": 12.54}, "sites": [["Ni", "3a", 0, 0, 0], ["Ni", "6c", 0, 0, 0.2006], ["Zn", "6c", 0, 0, 0.4003]]}}, "notes_on_the_results": {"notes": ["No lower state came from starting with parallel or opposed spins."]}, "run_times": {"relaxation_and_ground_state": ["The learned potential PET-OMat, first guess at the structure, which DFT may not use (5 atoms): 10 s on 4 vCPUs (AMD EPYC).", "r²SCAN single point, 11 runs: from 6 s (5 atoms, 675 k-points, light settings) to 14 s (10 atoms, 392 k-points, spin-polarised, light settings) on 4 vCPUs (AMD EPYC), summing to 1.7 min.", "r²SCAN single point (10 atoms, 392 k-points, spin-polarised, light settings): 12 s on 16 vCPUs (AMD EPYC).", "r²SCAN relaxation (5 atoms, 675 k-points, 5 steps): 11 s on 4 vCPUs (AMD EPYC).", "r²SCAN relaxation (5 atoms, 1,600 k-points, 4 steps): 6 s on 16 vCPUs (AMD EPYC).", "r²SCAN single point with band energies (5 atoms, 800 k-points, bands at 505 k-points): 19 s on 4 vCPUs (AMD EPYC).", "Together these used 14 vCPU-minutes."]}}